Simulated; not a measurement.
{"material": "Hf0.5Zr0.5O2 with Ga on 6.25% of the cation sites and compensating vacancies on 1.56% of the O sites, as a (111) film at -1% biaxial strain", "series": ["Hf0.5Zr0.5O2 with 2 X on cation sites and 1 anion vacancy, in a cell of 32 formula units, as a (111) film at -1% strain: the element X changes", "Hf0.5Zr0.5O2 with 2 Ga on cation sites and 1 anion vacancy, in a cell of 32 formula units, as a (111) film: the strain changes", "Fluorite oxides with 2 Ga on cation sites and 1 anion vacancy, in a cell of 32 formula units, as a (111) film at -1% strain: the host changes"], "method": "Plane-wave PAW DFT in our DFT code, with static nuclei, in a neutral periodic cell of 32 formula units, Hf15Zr15Ga2O63. Structures were searched with the learned potential PET-MAD, which also proposed the steps, and relaxed on r²SCAN+rVV10's forces at the k-point (¼, ¼, ¼). Values in r²SCAN, PBEsol and LDA are each relaxed again in that functional, on its own lattice, and HSE06's are single points on the r²SCAN+rVV10 structures. Energies, gaps and charges are taken on four k-points that include Γ, after a search for lower electronic states, which also tries spin in the main method, and in the others if the gap is narrow. A gap is between the last filled and the first empty level there, a defect's included. The smooth cutoff is centred at 570 eV, or 510 eV in HSE06. The film is a bulk cell with no surfaces, whose plane is held at this strain from the same composition's stress-free polar phase (positive is tensile). It can stretch and shear out of that plane. The polar phase's long axis is a, its polar and spacer layers alternate along b, and its polar axis is c. Space groups are those of the pure oxides. The starting state was tested for a plateau by relaxing its atoms further, towards 0.001 eV/Å, and then its cell if they moved, and any fall of over 0.5 meV per formula unit was kept. The reversed states and any minimum on a route weren't tested so. The cations are in one fixed quasi-random arrangement. Coordinations are Hoppe's effective ones, with their weighted bond lengths. The dopants' and vacancies' sites aren't searched again in the reversed state, so it can differ in energy. Uniform reversal is a climbing elastic band on which the rows of anions along c are held in step, as is the ions' net shift along a and b. The atoms are otherwise free. A barrier is its top over the starting state. That top wasn't tested for a second unstable direction, so a lower way may lie beside it. The polarisation is half the charge that a reversal moves along c, by Berry phases. Those phases, and the images' and the reversed state's energies, are at (¼, ¼, ¼). The steepest slope is the field along c at which the band's own path would run downhill throughout. Nothing is relaxed in a field, so it only estimates the intrinsic coercive field. Real films switch by nuclei and moving walls, at lower fields. The free path holds no atoms, and its barrier depends on the cell's size. It was searched with PET-MAD, on which its way between the saddles rests. The other methods have only the saddle that is highest in the main one.", "known_errors": ["The checks against measurements give mean differences, for r²SCAN+rVV10 unless another method is named. Our marks were set beforehand. A value's is in brackets, and changes between compositions or stresses have to be within 50% of their size, with 80% going the right way.", "The polarisation by the tetragonal route, against spontaneous ones inferred from Y-doped HfO2 films: 12% off on 3 values (mark 20%). This met our marks.", "That polarisation, against √3 times the remanent one of (111) HfO2 films with Ce, Y or Zr: 2.1 times as large on 5 values (mark 20%); the changes are 46% off; 2 of 2 go the right way. This missed our marks. A remanent value counts only the part of a film that is polar and switches.", "The steepest slope of a uniform reversal's energy against its polarisation, on the route where it's least, against the coercive fields along c of (111) HfO2 films with Ce, Y or Zr: 7.7 times as large on 5 values (mark 50%). This missed our marks. Films switch by nuclei and moving walls.", "Barriers have no measured values. Other dopants weren't checked, nor the effects of vacancies or strain.", "VASP's r²SCAN+rVV10 differs by 4% on 22 barriers (of 74 meV per formula unit on average).", "In undoped crystals, on 24 barriers (of 106 meV per formula unit on average), the differences from the RPA are 5% for r²SCAN+rVV10, 7% for r²SCAN, 5% for PBEsol, 9% for LDA and 12% for HSE06.", "The free path is searched twice, the second time harder, and the lower sound one is kept. ", "Our DFT code warns that the Berry phases' mesh is coarse, but 2×2×4 k-points changed 15 polarisations by 0.3% at most.", "Another quasi-random arrangement of the dopants changed 48 uniform barriers by 11% on average, and 37 meV per formula unit at most."], "starting_state": {"r²SCAN+rVV10": {"a_b_c_A": [5.221, 5.017, 5.039], "angles_deg": [89.2, 89.3, 89.2], "volume_per_cation_site_A3": 32.99, "by_element": {"Ga": {"coordination": 4.9, "bond_A": 1.953, "bader_charge_e": 2.01}, "Hf": {"coordination": 6.7, "bond_A": 2.122, "bader_charge_e": 2.73}, "Zr": {"coordination": 6.5, "bond_A": 2.13, "bader_charge_e": 2.69}, "O": {"coordination": 3.3, "bond_A": 2.115, "bader_charge_e": -1.35}}, "mean_anion_shifts_from_fluorite_A": {"tetragonal_along_a": 0.345, "polar_along_c": 0.245, "antipolar_along_c": 0.243}, "mean_stress_in_the_plane_GPa": -3.7}, "gap_eV": {"r²SCAN+rVV10": 4.09, "HSE06": 5.21}}, "uniform_reversal": {"by the tetragonal structure": {"motion": "The threefold oxygens go back through their fluorite sites, and the same layers end polar.", "barrier_meV_per_formula_unit": {"r²SCAN+rVV10": 43.6, "r²SCAN": 39.1, "PBEsol": 40.3, "HSE06": 36.6}, "polarisation_uC_per_cm2": {"r²SCAN+rVV10": 45.5, "r²SCAN": 42.8, "PBEsol": 46.3, "LDA": 48.5}, "steepest_slope_as_a_field_there_and_back_MV_per_cm": {"r²SCAN+rVV10": [11.7, 5.5], "r²SCAN": [10.2, 4.8], "PBEsol": [11.1, 5.5], "LDA": [12.2, 6.4]}, "reversed_state's_energy_meV_per_formula_unit": {"r²SCAN+rVV10": 34.3, "r²SCAN": 32.4, "PBEsol": 31.1, "LDA": 35.4}, "r²SCAN+rVV10": {"tetragonal_minimum": "a distorted one, in which only 57% of the Hf and Zr that could have eight bonds keep them", "polarisation_normal_to_the_film_uC_per_cm2": 26.9, "anions'_mean_travel_against_the_cations_A": 0.485, "effective_charge_of_an_anion_over_that_travel_e": -1.96, "images": {"charge_switched_uC_per_cm2": [0.0, 7.0, 14.7, 24.6, 31.8, 41.1, 50.3, 55.9, 62.8, 69.9, 76.0, 84.3, 91.1], "energy_meV_per_formula_unit": [0.0, 5.4, 17.2, 26.3, 22.6, 12.5, 6.5, 15.5, 31.2, 41.5, 38.5, 34.3], "largest_force_left_eV_per_A": 0.03}}, "top": {"r²SCAN+rVV10": {"a_b_c_A": [5.241, 5.036, 5.066], "angles_deg": [88.7, 88.8, 88.8], "volume_per_cation_site_A3": 33.41, "by_element": {"Ga": {"coordination": 5.1, "bond_A": 1.971, "bader_charge_e": 2.02}, "Hf": {"coordination": 6.3, "bond_A": 2.114, "bader_charge_e": 2.73}, "Zr": {"coordination": 6.2, "bond_A": 2.118, "bader_charge_e": 2.68}, "O": {"coordination": 3.2, "bond_A": 2.108, "bader_charge_e": -1.35}}, "mean_anion_shifts_from_fluorite_A": {"tetragonal_along_a": 0.337, "polar_along_c": -0.156, "antipolar_along_c": -0.158}, "mean_stress_in_the_plane_GPa": -2.1}, "gap_eV": {"r²SCAN+rVV10": 4.02, "HSE06": 5.15}}}, "with the layers changing roles": {"motion": "The spacer layers turn polar as the polar ones turn into spacers. Halfway is the Pbcn structure, or the tetragonal one where the antipolar shift vanishes.", "barrier_meV_per_formula_unit": {"r²SCAN+rVV10": 34.7, "r²SCAN": 32.1, "PBEsol": 33.2, "LDA": 33.9, "HSE06": 28.8}, "polarisation_uC_per_cm2": {"r²SCAN+rVV10": 44.1, "r²SCAN": 41.5, "PBEsol": 44.9, "LDA": 47.0}, "steepest_slope_as_a_field_there_and_back_MV_per_cm": {"r²SCAN+rVV10": [6.5, 5.9], "r²SCAN": [6.8, 5.8], "PBEsol": [6.2, 5.8], "LDA": [6.0, 5.4]}, "reversed_state's_energy_meV_per_formula_unit": {"r²SCAN+rVV10": 18.0, "r²SCAN": 16.0, "PBEsol": 17.0, "LDA": 20.5}, "antipolar_shift_near_halfway_A": {"r²SCAN+rVV10": 0.03, "r²SCAN": 0.02, "PBEsol": 0.02, "LDA": 0.02}, "r²SCAN+rVV10": {"polarisation_normal_to_the_film_uC_per_cm2": 26.1, "anions'_mean_travel_against_the_cations_A": 0.471, "effective_charge_of_an_anion_over_that_travel_e": -1.96, "images": {"charge_switched_uC_per_cm2": [0.0, 8.6, 16.0, 23.6, 32.3, 46.1, 55.7, 65.7, 66.7, 71.7, 76.4, 81.5, 88.3], "energy_meV_per_formula_unit": [0.0, 5.1, 14.5, 22.3, 22.5, 22.1, 29.3, 34.8, 34.8, 32.8, 28.4, 22.3, 18.0], "largest_force_left_eV_per_A": 0.05}}, "top": {"r²SCAN+rVV10": {"a_b_c_A": [5.252, 5.038, 5.061], "angles_deg": [88.7, 88.8, 88.7], "volume_per_cation_site_A3": 33.45, "by_element": {"Ga": {"coordination": 4.6, "bond_A": 1.933, "bader_charge_e": 2.01}, "Hf": {"coordination": 6.2, "bond_A": 2.116, "bader_charge_e": 2.73}, "Zr": {"coordination": 6.2, "bond_A": 2.126, "bader_charge_e": 2.69}, "O": {"coordination": 3.1, "bond_A": 2.109, "bader_charge_e": -1.35}}, "mean_anion_shifts_from_fluorite_A": {"tetragonal_along_a": 0.323, "polar_along_c": -0.105, "antipolar_along_c": 0.11}, "mean_stress_in_the_plane_GPa": -0.7}, "gap_eV": {"r²SCAN+rVV10": 4.09, "HSE06": 5.21}}}, "across the cation planes": {"motion": "The threefold oxygens go on through a plane of cations, by the Pbcm structure. That moves charge the opposite way to the other two routes.", "barrier_meV_per_formula_unit": {"r²SCAN+rVV10": 133.1, "r²SCAN": 146.6, "PBEsol": 133.5, "LDA": 129.7, "HSE06": 162.0}, "polarisation_uC_per_cm2": {"r²SCAN+rVV10": 70.9, "r²SCAN": 72.4, "PBEsol": 70.4, "LDA": 70.5}, "steepest_slope_as_a_field_there_and_back_MV_per_cm": {"r²SCAN+rVV10": [15.8, 14.4], "r²SCAN": [16.8, 15.1], "PBEsol": [16.1, 14.7], "LDA": [16.5, 15.3]}, "reversed_state's_energy_meV_per_formula_unit": {"r²SCAN+rVV10": 6.4, "r²SCAN": 6.3, "PBEsol": 4.9, "LDA": 5.8}, "r²SCAN+rVV10": {"polarisation_normal_to_the_film_uC_per_cm2": 41.9, "anions'_mean_travel_against_the_cations_A": 0.735, "effective_charge_of_an_anion_over_that_travel_e": -2.02, "images": {"charge_switched_uC_per_cm2": [0.0, 7.3, 16.6, 31.3, 50.9, 75.0, 92.9, 109.3, 123.6, 134.5, 141.9], "energy_meV_per_formula_unit": [0.0, 6.3, 30.6, 74.4, 112.8, 133.0, 118.9, 83.6, 43.6, 14.5, 6.4], "largest_force_left_eV_per_A": 0.04}}, "top": {"r²SCAN+rVV10": {"a_b_c_A": [5.231, 4.957, 4.998], "angles_deg": [90.4, 89.7, 89.8], "volume_per_cation_site_A3": 32.4, "by_element": {"Ga": {"coordination": 5.1, "bond_A": 1.976, "bader_charge_e": 1.99}, "Hf": {"coordination": 6.2, "bond_A": 2.115, "bader_charge_e": 2.72}, "Zr": {"coordination": 6.2, "bond_A": 2.125, "bader_charge_e": 2.67}, "O": {"coordination": 3.1, "bond_A": 2.098, "bader_charge_e": -1.35}}, "mean_anion_shifts_from_fluorite_A": {"tetragonal_along_a": 0.367, "polar_along_c": 0.629, "antipolar_along_c": 0.629}, "mean_stress_in_the_plane_GPa": -1.3}, "gap_eV": {"r²SCAN+rVV10": 3.8, "HSE06": 4.92}}}}, "easiest_uniform_route": {"r²SCAN+rVV10": "with the layers changing roles", "r²SCAN": "with the layers changing roles", "PBEsol": "with the layers changing roles", "LDA": "with the layers changing roles", "HSE06": "with the layers changing roles"}, "lowest_free_path_found": {"search": "PET-MAD relaxed 14 paths, towards 3 reversed states. The one that was kept, by its r²SCAN+rVV10 top, began as the route with the layers changing roles, taken as a moving front. It has 2 high summits in PET-MAD, of which r²SCAN+rVV10 refined 1.", "barrier_meV_per_formula_unit": {"r²SCAN+rVV10": 23.4, "r²SCAN": 20.7, "PBEsol": 22.2, "LDA": 24.5, "HSE06": 17.6}, "r²SCAN+rVV10": {"barrier_eV_per_cell": 0.75, "barrier_over_the_lowest_uniform_one": 0.67, "rows_of_oxygen_at_the_top": {"under a fifth of the way": 0, "on their way": 5, "over four fifths of the way": 11}}, "top": {"r²SCAN+rVV10": {"a_b_c_A": [5.252, 5.027, 5.067], "angles_deg": [88.8, 88.7, 88.8], "volume_per_cation_site_A3": 33.42, "by_element": {"Ga": {"coordination": 4.4, "bond_A": 1.921, "bader_charge_e": 2.01}, "Hf": {"coordination": 6.5, "bond_A": 2.121, "bader_charge_e": 2.73}, "Zr": {"coordination": 6.2, "bond_A": 2.125, "bader_charge_e": 2.68}, "O": {"coordination": 3.2, "bond_A": 2.111, "bader_charge_e": -1.35}}, "mean_anion_shifts_from_fluorite_A": {"tetragonal_along_a": 0.339, "polar_along_c": -0.157, "antipolar_along_c": 0.165}, "mean_stress_in_the_plane_GPa": -1.3}, "gap_eV": {"r²SCAN+rVV10": 4.01, "HSE06": 5.13}}}, "changes": {"from": "Hf0.5Zr0.5O2 with Ga on 6.25% of the cation sites and compensating vacancies on 1.56% of the O sites, as a (111) film at 0% biaxial strain", "the barrier to uniform reversal by the tetragonal structure, in meV per formula unit": {"r²SCAN+rVV10": -1.7, "r²SCAN": -2.5, "PBEsol": -2.6, "LDA": -0.6, "HSE06": -3.1, "methods_agree_on_the_sign": "too close to tell"}, "the barrier to uniform reversal with the layers changing roles, in meV per formula unit": {"r²SCAN+rVV10": -8.6, "r²SCAN": -9.2, "PBEsol": -9.3, "LDA": -9.4, "HSE06": -10.7, "methods_agree_on_the_sign": "yes"}, "the barrier to uniform reversal across the cation planes, in meV per formula unit": {"r²SCAN+rVV10": -8.9, "r²SCAN": -8.4, "PBEsol": -8.1, "LDA": -8.7, "HSE06": -8.3, "methods_agree_on_the_sign": "yes"}, "the barrier on the lowest free path found, in meV per formula unit": {"r²SCAN+rVV10": -6.3, "r²SCAN": -7.0, "PBEsol": -6.7, "LDA": -6.1, "HSE06": -7.9, "methods_agree_on_the_sign": "yes"}, "the polarisation that reverses by the tetragonal structure, in μC/cm²": {"r²SCAN+rVV10": 0.8, "r²SCAN": 0.5, "PBEsol": 0.6, "LDA": 0.5, "methods_agree_on_the_sign": "yes"}, "the polarisation that reverses across the cation planes, in μC/cm²": {"r²SCAN+rVV10": -0.4, "r²SCAN": -0.2, "PBEsol": -0.1, "LDA": 0.1, "methods_agree_on_the_sign": "too close to tell"}}, "r²SCAN+rVV10_structure_at_the_top_with_the_layers_changing_roles": {"cell_A": [[10.502, 0.121, 0.102], [0.12, 10.074, 0.102], [0.12, 0.121, 10.121]], "fractional_positions": {"Ga": "0.9891 0.9921 0.0114; 0.2322 0.5125 0.2776", "Hf": "0.0079 0.9895 0.5231; 0.9942 0.2374 0.7683; 0.0116 0.4919 0.5144; 0.9954 0.7543 0.2579; 0.2615 0.2682 0.5268; 0.2612 0.7507 0.5178; 0.4949 0.2566 0.2794; 0.4872 0.2606 0.7845; 0.5115 0.4962 0.0323; 0.5117 0.4953 0.5259; 0.4912 0.7499 0.2739; 0.7372 0.9953 0.7738; 0.7606 0.2487 0.0247; 0.7617 0.2500 0.5256; 0.7569 0.7540 0.0260", "Zr": "0.9978 0.2400 0.2589; 0.0030 0.4942 0.0163; 0.9794 0.7440 0.7589; 0.2471 0.0116 0.2793; 0.2579 0.0231 0.7621; 0.2594 0.2756 0.0426; 0.2401 0.5056 0.7739; 0.2608 0.7529 0.0337; 0.5023 0.9972 0.0286; 0.5051 0.9974 0.5232; 0.4851 0.7547 0.7755; 0.7463 0.9980 0.2737; 0.7515 0.4960 0.2738; 0.7411 0.4905 0.7729; 0.7548 0.7501 0.5193", "O": "0.1613 0.1366 0.1488; 0.0897 0.1154 0.3879; 0.1551 0.1281 0.6309; 0.0853 0.0797 0.8761; 0.1002 0.3772 0.1471; 0.1636 0.3832 0.3983; 0.1040 0.3710 0.6506; 0.1474 0.3726 0.8994; 0.1633 0.6181 0.1367; 0.0840 0.6192 0.3750; 0.1564 0.6165 0.6227; 0.0887 0.6314 0.8819; 0.0974 0.8719 0.1062; 0.1500 0.8692 0.3915; 0.1053 0.8741 0.6635; 0.4111 0.1472 0.1344; 0.3434 0.1332 0.3929; 0.4060 0.1338 0.6449; 0.3309 0.1574 0.8852; 0.3542 0.4035 0.1656; 0.4134 0.3671 0.4183; 0.3551 0.3853 0.6561; 0.3964 0.3957 0.9066; 0.4193 0.6551 0.1143; 0.3378 0.6301 0.3719; 0.4102 0.6392 0.6263; 0.3271 0.6524 0.8718; 0.3505 0.8910 0.1490; 0.4001 0.8773 0.3971; 0.3508 0.8849 0.6398; 0.3792 0.8935 0.8954; 0.6609 0.1057 0.1219; 0.5907 0.1132 0.3775; 0.6623 0.1059 0.6226; 0.5797 0.1052 0.8731; 0.6078 0.3620 0.1512; 0.6565 0.3697 0.4012; 0.6044 0.3620 0.6514; 0.6440 0.3609 0.9014; 0.6639 0.6047 0.1216; 0.5905 0.6115 0.3762; 0.6623 0.6046 0.6225; 0.5788 0.6040 0.8707; 0.6013 0.8630 0.1467; 0.6467 0.8687 0.3968; 0.6007 0.8647 0.6482; 0.6404 0.8622 0.8979; 0.9125 0.1221 0.1188; 0.8394 0.1387 0.3733; 0.9111 0.1290 0.6268; 0.8301 0.1392 0.8683; 0.8550 0.3722 0.1455; 0.9074 0.3789 0.3943; 0.8555 0.3720 0.6487; 0.9001 0.3742 0.8959; 0.9105 0.6328 0.1252; 0.8387 0.6423 0.3689; 0.9062 0.6283 0.6220; 0.8327 0.6331 0.8756; 0.8470 0.8704 0.1524; 0.9038 0.8823 0.3948; 0.8493 0.8768 0.6443; 0.8977 0.8795 0.8985"}}, "run_times": ["tighter r²SCAN+rVV10 relaxations of the phases in our DFT code, 6 runs (95 atoms): 44 to 874 s each on 8 vCPUs (AMD EPYC, Intel Xeon).", "one route's r²SCAN+rVV10 relaxations and elastic bands in our DFT code, with starts and steps from PET-MAD, 4 runs (95 atoms): 985 to 1,321 s each on 8 vCPUs (AMD EPYC, Intel Xeon).", "a search for paths with PET-MAD, and its r²SCAN+rVV10 saddles in our DFT code, 2 runs (95 atoms): 1,052 to 2,244 s each on 16 vCPUs (AMD EPYC, Intel Xeon).", "r²SCAN+rVV10 single points in our DFT code, with a search for lower electronic states and Bader charges (95 atoms): 6,441 s on 8 vCPUs (Intel Xeon).", "the phases, bands and saddle relaxed again in r²SCAN, in our DFT code, with steps from PET-MAD (95 atoms): 4,684 s on 8 vCPUs (Intel Xeon).", "tighter r²SCAN relaxations of the phases in our DFT code (95 atoms): 260 s on 8 vCPUs (AMD EPYC).", "r²SCAN single points in our DFT code, with a search for lower electronic states (95 atoms): 809 s on 8 vCPUs (AMD EPYC).", "the phases, bands and saddle relaxed again in PBEsol, in our DFT code, with steps from PET-MAD (95 atoms): 2,638 s on 8 vCPUs (Intel Xeon).", "tighter PBEsol relaxations of the phases in our DFT code (95 atoms): 516 s on 8 vCPUs (Intel Xeon).", "PBEsol single points in our DFT code, with a search for lower electronic states (95 atoms): 278 s on 8 vCPUs (Intel Xeon).", "the phases, bands and saddle relaxed again in LDA, in our DFT code, with steps from PET-MAD (95 atoms): 1,561 s on 8 vCPUs (Intel Xeon).", "tighter LDA relaxations of the phases in our DFT code (95 atoms): 181 s on 8 vCPUs (Intel Xeon).", "LDA single points in our DFT code, with a search for lower electronic states (95 atoms): 224 s on 8 vCPUs (Intel Xeon).", "HSE06 single points in our DFT code, with a search for lower electronic states (95 atoms): 2,538 s on 16 vCPUs (AMD EPYC).", "r²SCAN+rVV10 single points in our DFT code, with a search for lower electronic states and Berry phases (95 atoms): 2,186 s on 8 vCPUs (Intel Xeon).", "r²SCAN single points in our DFT code, with a search for lower electronic states and Berry phases (95 atoms): 4,551 s on 8 vCPUs (Intel Xeon).", "PBEsol single points in our DFT code, with a search for lower electronic states and Berry phases (95 atoms): 1,284 s on 8 vCPUs (Intel Xeon).", "LDA single points in our DFT code, with a search for lower electronic states and Berry phases (95 atoms): 340 s on 8 vCPUs (AMD EPYC).", "HSE06 single points in our DFT code, with a search for lower electronic states, 2 runs (95 atoms): 13 to 14 s each on one H100."]}